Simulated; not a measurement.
{"formula": "AuGaAl", "space_group": "P4_2/mmc", "property": "orbital make-up of the electronic states", "method": {"name": "r²SCAN, with Löwdin's projections of the states", "program": "our DFT code", "known_error": "In our tests on 61 crystals, our DFT code and VASP agreed within 0.05 eV on a centre and 1 point on a share nine times in ten, but another choice of orbitals often changes a share by 10 to 60% of itself, and typically moves a centre by 0.1 eV, or by 0.3 for an early metal's d and 0.7 for a metal's p."}, "notes": ["Our DFT code projects the states on free atoms' orbitals, made orthogonal by Löwdin's method, and our own script averages over energy, so counts and shares are approximate.", "A shell's centre is the mean energy of the middle 80% of its filled states, over all its element's atoms, and its marks are the means around their 10% and 90% points. Its count includes its share of the bonds, so a formally empty shell has one too.", "Energies are from the Fermi level, and states are counted down to −12 eV, or −17 for Ga 4s, Ga 4p and Al 3p. A shell may have gaps between its marks, so its centre is a mean and needn't be a level. Weight in a distant band can pull a mark far out, and the centre too.", "Densities of states are of both spins, and are converged to about 5%, except beside narrow peaks and in dips. Those at the Fermi level are averaged over about 0.1 eV, so beside a steep edge they take in its tail.", "The rest of the states lies in shells that aren't named, such as most elements' outer s, or in no orbital, as between the atoms. Most metals' empty p shells aren't projected on, so their neighbours' counts and shares take in part of that weight.", "These states are calculated without spin–orbit coupling, which would split Au 5d."], "values": {"filled_shells": {"Au 5d": {"electrons_per_atom": 9.5, "centre_eV": -6.14, "lower_mark_eV": -7.3, "upper_mark_eV": -4.8}, "Ga 4s": {"electrons_per_atom": 1.2, "centre_eV": -6.82, "lower_mark_eV": -10.0, "upper_mark_eV": -1.9}, "Ga 4p": {"electrons_per_atom": 2.2, "centre_eV": -3.9, "lower_mark_eV": -8.3, "upper_mark_eV": -0.6}, "Al 3p": {"electrons_per_atom": 2.1, "centre_eV": -3.99, "lower_mark_eV": -8.7, "upper_mark_eV": -0.7}}, "states_at_the_fermi_level_per_eV_per_atom": 0.29, "mean_states_per_eV_per_atom_in_ranges_from_the_fermi_level": {"−1.5 to 0 eV": 0.33, "−0.3 to 0 eV": 0.29, "0 to 0.3 eV": 0.28, "0 to 1.5 eV": 0.23}, "shares_at_the_fermi_level_percent": {"Ga 4p": 40, "Al 3p": 32, "Au 5d": 7, "Ga 4s": 5, "the rest": 16}, "states_at_the_fermi_level_per_eV_per_atom_of_its_element": {"Au 5d": 0.06, "Ga 4s": 0.043, "Ga 4p": 0.34, "Al 3p": 0.28}}, "structure": {"cell": {"a": 4.251, "c": 6.071}, "sites": [["Au", "2c", 0, 0.5, 0], ["Ga", "2e", 0, 0, 0.25], ["Al", "2f", 0.5, 0.5, 0.25]], "relaxed_in": "r²SCAN", "starting_structure": "a calculated one from the Open Quantum Materials Database"}, "ground_state": {"method": "r²SCAN", "program": "our DFT code", "energy_above_hull_meV_per_atom": 16, "magnetic_order": "none"}, "notes_on_the_results": {"notes": ["Within 1.5 eV of the Fermi level the density of states, per eV and atom and averaged over about 0.1 eV, is highest (0.36) at −1.15 eV. Within 1.5 eV of the Fermi level it is lowest (0.19) at the upper end of that range.", "The remaining notes are on the crystal's structure and ground state.", "The crystal lies 16 meV per atom above another structure of this formula, one from OQMD in space group P4/nmm."]}, "run_times": {"this_property": ["Our DFT code, r²SCAN single point with density of states (6 atoms, 384 k-points, 2,816-point k-mesh for the density of states): 61 s on 4 vCPUs (Intel Xeon)."]}}